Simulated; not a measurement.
{"formula": "C12H8ClNO2S2", "space_group": "P-1", "property": "Bader charges", "method": {"name": "r²SCAN+rVV10, with Bader's analysis of the density", "program": "our DFT code", "known_error": "In our tests on over 100 crystals, our DFT code's and VASP's mean charges of an element differed by 0.01 e in the median, and by about 0.3 e at most, in perchlorates, where our DFT code's match a calculation with all the electrons."}, "notes": ["Sites are numbered by element in the order of the structure's list, and are given only where an element's atoms differ by 0.05 e or more.", "A Bader charge is not an oxidation state: in a salt it's usually smaller, and in an alloy it also counts how the atoms share the space.", "Our own script averages the atoms' charges, and gives any maximum of the density on a bond between two like atoms of a non-metal or metalloid to those atoms."], "caution": "The crystal's structure or ground state is in some doubt; see the notes after the results.", "structure": {"cell": {"a": 6.868, "b": 7.743, "c": 11.32, "alpha": 81.56, "beta": 80.1, "gamma": 84.41}, "sites": [["C", "2i", 0.0136, 0.2128, 0.4052], ["C", "2i", 0.039, 0.2942, 0.6336], ["C", "2i", 0.1414, 0.6806, 0.4091], ["C", "2i", 0.1539, 0.721, 0.5237], ["C", "2i", 0.192, 0.1873, 0.4492], ["C", "2i", 0.2069, 0.2277, 0.5625], ["C", "2i", 0.229, 0.9055, 0.8813], ["C", "2i", 0.2394, 0.0597, 0.9264], ["C", "2i", 0.2411, 0.7461, 0.9564], ["C", "2i", 0.2605, 0.0529, 0.0473], ["C", "2i", 0.2674, 0.736, 0.078], ["C", "2i", 0.2746, 0.8947, 0.1212], ["H", "2i", 0.006, 0.1843, 0.3154], ["H", "2i", 0.0512, 0.3316, 0.7204], ["H", "2i", 0.2105, 0.9041, 0.7885], ["H", "2i", 0.231, 0.1846, 0.8697], ["H", "2i", 0.2687, 0.1727, 0.0845], ["H", "2i", 0.293, 0.6992, 0.5588], ["H", "2i", 0.2952, 0.8939, 0.2139], ["H", "2i", 0.3481, 0.2098, 0.5946], ["O", "2i", 0.2139, 0.5977, 0.7982], ["O", "2i", 0.2207, 0.4505, 0.9756], ["N", "2i", 0.2242, 0.5897, 0.906], ["S", "2i", 0.2888, 0.5324, 0.1723], ["S", "2i", 0.3664, 0.6002, 0.3251], ["Cl", "2i", 0.4026, 0.1096, 0.3578]], "relaxed_in": "r²SCAN+rVV10", "starting_structure": "a measured one from the Crystallography Open Database"}, "values": {"mean_charges_e": {"C": 0.0, "H": 0.09, "O": -0.5, "N": 0.32, "S": 0.11, "Cl": -0.27}, "charges_of_unlike_sites_e": {"C1": 0.03, "C2": 0.0, "C3": -0.18, "C4": 0.0, "C5": 0.04, "C6": 0.02, "C7": 0.0, "C8": 0.01, "C9": 0.3, "C10": -0.02, "C11": -0.15, "C12": 0.0, "S1": 0.19, "S2": 0.04}, "mean_basin_volumes_Å3": {"C": 10.6, "H": 6.3, "O": 15.4, "N": 7.1, "S": 24.2, "Cl": 28.9}}, "ground_state": {"method": "r²SCAN+rVV10", "program": "our DFT code", "energy_above_hull_meV_per_atom": 387, "magnetic_order": "none"}, "notes_on_the_results": {"notes": ["The remaining notes are on the crystal's structure and ground state.", "In our tests on crystals of molecules, so narrow a gap in r²SCAN+rVV10 was typically 25 to 40% narrower than HSE06's, which may itself be too narrow."]}, "run_times": {"this_property": ["Our DFT code, r²SCAN+rVV10 single point with Bader charges (52 atoms, 80 k-points): 44 s on 16 vCPUs (AMD EPYC)."]}}